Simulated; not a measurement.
{"formula": "ZrMoFe", "space_group": "Amm2", "property": "orbital make-up of the electronic states", "method": {"name": "r²SCAN, with Löwdin's projections of the states", "program": "our DFT code", "known_error": "In our tests on 61 crystals, our DFT code and VASP agreed within 0.05 eV on a centre and 1 point on a share nine times in ten, but another choice of orbitals often changes a share by 10 to 60% of itself, and typically moves a centre by 0.1 eV, or by 0.3 for an early metal's d and 0.7 for a metal's p."}, "notes": ["Our DFT code projects the states on free atoms' orbitals, made orthogonal by Löwdin's method, and our own script averages over energy, so counts and shares are approximate.", "A shell's centre is the mean energy of the middle 80% of its filled states, over all its element's atoms, and its marks are the means around their 10% and 90% points. Its count includes its share of the bonds, so a formally empty shell has one too.", "Energies are from the Fermi level, and states are counted down to −12 eV, or −17 for Zr 4d and Mo 4d. A shell may have gaps between its marks, so its centre is a mean and needn't be a level. Weight in a distant band can pull a mark far out, and the centre too.", "Densities of states are of both spins, and are converged to about 5%, except beside narrow peaks and in dips. Those at the Fermi level are averaged over about 0.1 eV, so beside a steep edge they take in its tail.", "The rest of the states lies in shells that aren't named, such as most elements' outer s, or in no orbital, as between the atoms. Most metals' empty p shells aren't projected on, so their neighbours' counts and shares take in part of that weight.", "The remaining notes are on the crystal's structure and ground state.", "r²SCAN puts the magnetic metals Cr, Fe and Co too low in energy beside many of their compounds, so one that has been made can seem unstable, most of all where that element is among its competing phases.", "r²SCAN can give a metal moments that are too large, or that the real one lacks, and can choose the wrong order."], "structure": {"cell": {"a": 8.527, "b": 5.201, "c": 8.988}, "sites": [["Zr", "4c", 0.197, 0, 0], ["Zr", "4c", 0.3187, 0, 0.3314], ["Mo", "2a", 0, 0, 0.4967], ["Mo", "2b", 0.5, 0, 0.829], ["Mo", "4d", 0, 0.249, 0.2481], ["Fe", "4c", 0.2601, 0, 0.6629], ["Fe", "4e", 0.5, 0.2475, 0.0753]], "relaxed_in": "r²SCAN", "starting_structure": "a calculated one from the Alexandria database"}, "values": {"filled_shells": {"Zr 4d": {"electrons_per_atom": 3.1, "centre_eV": -1.85, "lower_mark_eV": -4.0, "upper_mark_eV": -0.4}, "Mo 4d": {"electrons_per_atom": 5.4, "centre_eV": -2.3, "lower_mark_eV": -4.2, "upper_mark_eV": -0.7}, "Fe 3d": {"electrons_per_atom": 6.6, "centre_eV": -2.68, "lower_mark_eV": -4.2, "upper_mark_eV": -0.9}}, "states_at_the_fermi_level_per_eV_per_atom": 0.72, "mean_states_per_eV_per_atom_in_ranges_from_the_fermi_level": {"−1.5 to 0 eV": 1.12, "−0.3 to 0 eV": 0.74, "0 to 0.3 eV": 0.68, "0 to 1.5 eV": 0.93}, "shares_at_the_fermi_level_percent": {"Zr 4d": 32, "Mo 4d": 28, "Fe 3d": 25, "the rest": 15}, "states_at_the_fermi_level_per_eV_per_atom_of_its_element": {"Zr 4d": 0.69, "Mo 4d": 0.61, "Fe 3d": 0.55}}, "ground_state": {"method": "r²SCAN", "program": "our DFT code", "energy_above_hull_meV_per_atom": 65, "magnetic_order": "antiferromagnetic"}, "notes_on_the_results": {"notes": ["Within 1.5 eV of the Fermi level the density of states, per eV and atom and averaged over about 0.1 eV, is highest (1.52) at −1.35 eV. Within 1.5 eV of the Fermi level it is lowest (0.64) at +0.15 eV."]}, "run_times": {"this_property": ["Our DFT code, r²SCAN single point with density of states (24 atoms, 7×7×7 k-mesh, 13×13×13 k-mesh for the density of states, spin-polarised): 11 min on 16 vCPUs (Intel Xeon)."]}}